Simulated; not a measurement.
{"formula": "Na2PbI4", "space_group": "Cmmm", "property": "point defect", "of": {"defect": "Eu on Na's site"}, "method": {"name": "HSE06 supercell at one k-point, with the atoms held where r²SCAN+rVV10 left them after a search in PBEsol, and corrected for its size", "program": "VASP 6.6.1, with our DFT code for the band gap and the permittivities, and pydefect 0.10.1 for the correction", "known_error": "Levels of a 4f shell weren't checked against measurement, but in r²SCAN Eu's lay 1.1 and 2.9 eV nearer the valence band, in two crystals, than an empirical model of spectra puts them."}, "notes": ["Charges from +2 to −4 were calculated, in a supercell of 56 atoms whose images lie 12.8 Å apart. There, at one mean-value k-point, away from Γ, VASP relaxed 23 defect structures with PBEsol, and then, with r²SCAN+rVV10, the best at each charge that the defect held. A relaxation stops, often at its first step in the second functional, once it is predicted to gain under 4 meV more in the first or 8 meV in the second, and that gain is counted. One that runs out of steps may have up to 50 meV left. The size correction (after Kumagai and Oba) uses a static permittivity of 6.7 to 13.7 by axis.", "Each charge's spin was set by Hund's rule. Only the nearest neighbours are listed, so longer bonds may be left out.", "The remaining notes are on the crystal's structure and ground state.", "Without spin–orbit coupling, the gap in r²SCAN+rVV10 of a halide of Tl or Pb is typically about 10% too narrow.", "With spin–orbit coupling a gap in r²SCAN+rVV10 is usually too narrow, so it needn't be nearer the real one than the gap without."], "caution": "Some of these results are doubtful; see the notes after them.", "structure": {"cell": {"a": 8.981, "b": 12.824, "c": 4.543}, "sites": [["Na", "4e", 0.25, 0.25, 0], ["Pb", "2c", 0.5, 0, 0.5], ["I", "4g", 0.2434, 0, 0], ["I", "4j", 0, 0.2481, 0.5]], "relaxed_in": "r²SCAN+rVV10", "starting_structure": "a calculated one from the Alexandria database"}, "values": {"host_band_gap_eV": 3.57, "stable_charges": [1, -1, -2], "transition_levels": [{"charges": "+1/-1", "above_valence_band_eV": 2.99, "below_conduction_band_eV": 0.58}, {"charges": "-1/-2", "above_valence_band_eV": 3.34, "below_conduction_band_eV": 0.22}]}, "ground_state": {"method": "r²SCAN+rVV10", "program": "our DFT code", "energy_above_hull_meV_per_atom": 2, "magnetic_order": "none"}, "notes_on_the_results": {"notes": ["VASP then ran HSE06 on six of the defect's structures and on the perfect cell, with the atoms held. Those are the states that were stable in r²SCAN or might become so, with any other spin that lay lowest in PBEsol but that neither of the two could hold, and the hybrid hasn't tested any other charge. The valence-band top is the perfect cell's highest level, moved by r²SCAN's step from its k-point to the true top, and the gap of 3.6 eV is HSE06's by our DFT code. These values leave out spin–orbit coupling, which narrows the ground state's gap by 0.64 eV.", "As the Fermi level rises through the gap, the defect's charge goes from +1 to −1, then −2. (+1/−1) lies 2.99 eV above the valence-band top and 0.58 eV below the conduction-band bottom. It takes more than one electron at once (negative U), and there the charge 0 lies 0.19 eV higher. (−1/−2) lies 3.34 eV above the valence-band top and 0.22 eV below the conduction-band bottom.", "Counting from the valence-band top, the study from r²SCAN+rVV10's energies, in the same gap, has (+1/−1) at 2.93 eV; (−1/−2) at 3.28 eV.", "At a charge of +1, with seven unpaired electrons and 99% of the atoms' spin on one Eu, it has 6 I at 3.22 Å, where Na had 6 I at 3.20 Å. At a charge of −1, with seven unpaired electrons and 99% of the atoms' spin on one Eu, it has 6 I at 3.15 to 3.46 Å and 1 Pb at 3.74 Å, where Na had 6 I at 3.20 Å, and lies 0.5 Å off the site, and one I atom has moved 1.0 Å off its site. At a charge of −2, with eight unpaired electrons and 95% of the atoms' spin on one Eu, it has 6 I at 3.18 to 3.50 Å and 1 Pb at 3.40 Å, where Na had 6 I at 3.20 Å, and lies 0.5 Å off the site, and one Pb atom has moved 1.3 Å off its site.", "Where Eu has a partly filled d or f shell, its levels are less sure, since its structures and spins come from semilocal functionals, and a hybrid too can misplace such a shell. Spin–orbit coupling is left out, though it is strong in the f shell of Eu. That near the conduction-band bottom, and at so high a charge, (−1/−2) may not lie in the gap at all, given the error of the correction for the cell's size.", "In the study in r²SCAN, the last electron at a charge of −2 is bound hardly more deeply, if at all, than one that traps itself in the perfect crystal, which gains 0.51 eV with its self-interaction avoided. So it may belong or pass to the host, and that charge may not be stable. In such a compound of Pb, HSE06's gap may be too wide as well as too narrow, and the levels' depths err with it."]}, "run_times": {"this_property": ["Our DFT code, r²SCAN single point, 2 runs (7 atoms): 7 s (32 k-points) and 9 s (144 k-points) on 4 vCPUs (Intel Xeon).", "Our DFT code, r²SCAN single point with band energies, 3 runs (7 atoms): from 6 s (105 k-points, bands at 4 k-points) to 9 s (32 k-points, bands at 64 k-points) on 4 vCPUs, summing to 22 s.", "Our DFT code, HSE06 single point with band energies (7 atoms, 36 k-points, bands at 5 k-points): 66 s on 16 vCPUs (Intel Xeon).", "Our DFT code, r²SCAN DFPT Γ-point phonons, permittivity and Born charges with their ground state (7 atoms, 32 k-points, 150-point k-mesh for the density and further k-points of its own for the field's response): 26 s on 16 vCPUs (Intel Xeon).", "pydefect, finite-size charge corrections, 28 runs: 2 to 3 s each on 4 vCPUs, summing to 62 s.", "Its runs, timed or not, include those on the perfect crystal, and the semilocal search for the defect's structures."]}}